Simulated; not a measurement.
{"formula": "Li2CoGeS4", "space_group": "Pc", "property": "surface energy and band edges", "of": {"face": "(0 0 1)", "terminations": ["S, with LiCo at 0.12 Å beneath it as cut", "LiGeS2, with S at 1.82 Å beneath it as cut"]}, "method": {"name": "r²SCAN on a slab, with HSE06 for the band edges that are marked so", "program": "dft"}, "notes": ["The cut breaks 4.9 Li–S (2.43 to 2.49 Å), 2.5 Co–S (2.28 Å) and 2.5 Ge–S (2.22 Å) bonds per nm², for the two new faces together.", "The slab's two sides differ, so its energy and stress are their means, and any pair of numbers is in the order of the terminations.", "The slab is bare and stoichiometric. A learned potential (PET-OMat) chose its cut and starting positions, from which r²SCAN relaxed it, with its middle held.", "The remaining notes are on the crystal's structure and ground state.", "r²SCAN can choose the wrong magnetic order, or give one to a crystal that really has none."], "caution": "Some of these results are doubtful; see the notes after them.", "structure": {"cell": {"a": 6.215, "b": 6.517, "c": 9.993, "beta": 128.37}, "sites": [["Li", "2a", 0, 0.1587, 0], ["Li", "2a", 0.2518, 0.331, 0.7559], ["Co", "2a", 0.7422, 0.3227, 0.2477], ["Ge", "2a", 0.494, 0.1767, 0.5021], ["S", "2a", 0.1271, 0.1913, 0.4937], ["S", "2a", 0.3919, 0.3198, 0.2673], ["S", "2a", 0.6178, 0.1478, 0.0121], ["S", "2a", 0.8394, 0.3428, 0.7341]], "relaxed_in": "r²SCAN", "starting_structure": "a calculated one from the Materials Cloud three-dimensional crystals database, as copied in the data set Massive Atomic Diversity", "slab": {"atoms": 96, "thickness_A": 23.5, "surface_cell": {"a": 6.52, "b": 12.43, "gamma": 90.0}}}, "values": {"mean_surface_energy_J_per_m2": null, "ionisation_energy_eV": null, "electron_affinity_eV": null}, "ground_state": {"method": "r²SCAN", "program": "dft", "energy_above_hull_meV_per_atom": 0, "magnetic_order": "antiferromagnetic"}, "notes_on_the_results": {"notes": ["The slab, or the cell that it's set against, may not have kept the crystal's state of spins and orbitals, since the slab has under a quarter of that cell's gap. So its figures are unreliable, and none is given as a value.", "The remaining notes are on the crystal's structure and ground state.", "Without a U, the gap in r²SCAN of a compound with moments on an open d shell can be several times too narrow."], "on_the_method": {"known_error": "None applies, since it gives no value."}}, "run_times": {"this_property": ["The learned potential PET-OMat, first guess at the structure, which DFT may not use (32 atoms): 9 s on 4 vCPUs (AMD EPYC).", "The learned potential PET-OMat, screening and relaxations of candidate slabs, 4 runs: from 78 s (at most 96 atoms, 1 face) to 7.3 min (at most 200 atoms, 8 faces) on 16 vCPUs (AMD EPYC), summing to 14 min.", "r²SCAN single point, 24 runs (spin-polarised): from 13 s (32 atoms, 24 k-points) to 43 min (96 atoms, 45 k-points, cell with vacuum) on 16 vCPUs, summing to 3.0 h.", "r²SCAN relaxation in a fixed cell, 10 runs (spin-polarised, cell with vacuum): from 65 s (64 atoms, 4 k-points, 5 steps) to 20 min (96 atoms, 18 k-points, 5 steps) on 16 vCPUs, summing to 70 min.", "r²SCAN single point with band energies, 4 runs (spin-polarised): from 14 s (32 atoms, 12 k-points, bands at 1 k-point) to 27 min (96 atoms, 45 k-points, bands at 17 k-points, cell with vacuum) on 16 vCPUs, summing to 42 min.", "HSE06 single point with band energies (32 atoms, 12 k-points, bands at 4 k-points, spin-polarised): 84 s on 16 vCPUs (Intel Xeon).", "HSE06 single point, 2 runs (4 k-points, spin-polarised, cell with vacuum): 12 min (64 atoms) and 23 min (96 atoms) on 16 vCPUs (Intel Xeon).", "HSE06 single point, 2 runs (64 atoms, 8 k-points, spin-polarised, cell with vacuum): 18 to 22 min each on 32 vCPUs (Intel Xeon).", "Together these used 113 vCPU-hours.", "These runs were for 5 cuts of its faces together."]}}